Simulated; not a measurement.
{"formula": "Pd(NH3)2(NO2)2", "space_group": "P-1", "property": "orbital make-up of the electronic states", "method": {"name": "r²SCAN+rVV10, with Löwdin's projections of the states", "program": "our DFT code", "known_error": "In our tests on 61 crystals, our DFT code and VASP agreed within 0.05 eV on a centre and 1 point on a share nine times in ten, but another choice of orbitals often changes a share by 10 to 60% of itself, and typically moves a centre by 0.1 eV, or by 0.3 for an early metal's d and 0.7 for a metal's p."}, "notes": ["Our DFT code projects the states on free atoms' orbitals, made orthogonal by Löwdin's method, and our own script averages over energy, so counts and shares are approximate.", "A shell's centre is the mean energy of the middle 80% of its filled states, over all its element's atoms, and its marks are the means around their 10% and 90% points. Its count includes its share of the bonds, so a formally empty shell has one too.", "What a shell has below the lowest energy that is counted, as in the 2s bands of N, O and F, is left out, so its count can be short.", "Energies are from the valence-band top, and states are counted down to −12 eV. A shell may have gaps between its marks, so its centre is a mean and needn't be a level. Weight in a distant band can pull a mark far out, and the centre too.", "The shares of the highest filled and the lowest empty state are means over any states that are degenerate with them. Those within 0.3 eV can differ, since a flatter band nearby can outweigh that state.", "The rest of the states lies in shells that aren't named, such as most elements' outer s, or in no orbital, as between the atoms. Most metals' empty p shells aren't projected on, so their neighbours' counts and shares take in part of that weight.", "The remaining notes are on the crystal's structure and ground state.", "In a crystal of molecules, the gap in r²SCAN+rVV10 was typically 35 to 45% narrower than by G₀W₀ in our tests."], "structure": {"cell": {"a": 5.028, "b": 5.232, "c": 6.185, "alpha": 87.53, "beta": 116.88, "gamma": 98.96}, "sites": [["Pd", "1a", 0, 0, 0], ["O", "2i", 0.229, 0.3872, 0.7678], ["O", "2i", 0.3126, 0.0113, 0.7141], ["N", "2i", 0.2068, 0.1505, 0.8014], ["N", "2i", 0.2251, 0.2975, 0.2549], ["H", "2i", 0.0776, 0.417, 0.2456], ["H", "2i", 0.3085, 0.2224, 0.4241], ["H", "2i", 0.4003, 0.403, 0.2339]], "relaxed_in": "r²SCAN+rVV10", "starting_structure": "a calculated one from the Materials Project"}, "values": {"filled_shells": {"Pd 4d": {"electrons_per_atom": 8.7, "centre_eV": -1.67, "lower_mark_eV": -5.3, "upper_mark_eV": -0.4}, "O 2p": {"electrons_per_atom": 4.4, "centre_eV": -3.87, "lower_mark_eV": -8.6, "upper_mark_eV": -0.8}, "N 2p": {"electrons_per_atom": 3.4, "centre_eV": -6.37, "lower_mark_eV": -8.4, "upper_mark_eV": -2.4}, "H 1s": {"electrons_per_atom": 0.5, "centre_eV": -6.94, "lower_mark_eV": -8.1, "upper_mark_eV": -4.6}}, "shares_within_0.3_eV_of_the_valence_band_top_percent": {"Pd 4d": 54, "O 2p": 20, "N 2p": 11, "the rest": 15}, "shares_within_0.3_eV_of_the_conduction_band_bottom_percent": {"O 2p": 49, "N 2p": 44, "Pd 4d": 1, "H 1s": 1, "the rest": 6}, "shares_of_the_highest_filled_state_percent": {"Pd 4d": 54, "O 2p": 18, "N 2p": 12, "the rest": 16}, "shares_of_the_lowest_empty_state_percent": {"O 2p": 49, "N 2p": 44, "the rest": 6}}, "ground_state": {"method": "r²SCAN+rVV10", "program": "our DFT code", "energy_above_hull_meV_per_atom": 297, "magnetic_order": "none"}, "run_times": {"this_property": ["Our DFT code, r²SCAN+rVV10 single point with density of states (15 atoms, 150 k-points, 1,320-point k-mesh for the density of states): 44 s on 16 vCPUs (Intel Xeon)."]}}